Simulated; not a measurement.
{"formula": "Ti3O3N2", "space_group": "Cm", "property": "Pockels effect", "method": {"name": "r²SCAN perturbation theory for χ⁽²⁾, the Raman tensors, the Born charges and the vibrations at Γ, in a clamped cell at 0 K and at low optical frequency", "program": "The DFT code, with our own scripts for combining those by Veithen, Gonze and Ghosez's formula", "known_error": "In our tests on ten bulk crystals with gaps over 1.5 eV in r²SCAN, a main entry was typically 16% from the measured one and 0.6 to 1.3 times it, but three or four times off against films of AlN and GaN, and other entries were rougher."}, "notes": ["r is in Voigt's notation, with x, y and z along a, b and c. Symmetry gives the entries that aren't listed, and all change sign in the inverted crystal.", "Each largest value is over all polarisations of the light and directions of the field. The field's sense, which isn't given, is the one that makes r positive, and its parts' signs follow that.", "A field E changes the refractive index n by −n³rE/2.", "The electrons' and the ions' parts are given for the six largest entries only.", "The remaining notes are on the crystal's structure and ground state.", "The gap in r²SCAN is typically 20 to 30% too narrow, by our tests."], "caution": "The crystal's structure or ground state is in some doubt; see the notes after the results.", "structure": {"cell": {"a": 9.812, "b": 3.777, "c": 9.899, "beta": 90.57}, "sites": [["Ti", "2a", 0, 0, 0], ["Ti", "2a", 0.0079, 0, 0.3932], ["Ti", "2a", 0.0652, 0, 0.6951], ["Ti", "2a", 0.675, 0, 0.1936], ["Ti", "2a", 0.7204, 0, 0.4966], ["Ti", "2a", 0.73, 0, 0.8882], ["O", "2a", 0.1121, 0, 0.1842], ["O", "2a", 0.5503, 0, 0.0184], ["O", "2a", 0.6155, 0, 0.6898], ["O", "2a", 0.8186, 0, 0.3256], ["O", "2a", 0.909, 0, 0.8215], ["O", "2a", 0.9099, 0, 0.559], ["N", "2a", 0.1694, 0, 0.8663], ["N", "2a", 0.1708, 0, 0.5209], ["N", "2a", 0.5591, 0, 0.3649], ["N", "2a", 0.8192, 0, 0.0599]], "relaxed_in": "r²SCAN", "starting_structure": "a calculated one from the Alexandria database"}, "values": {"largest_r_pm_per_V": 7.21, "largest_n3r_pm_per_V": 158, "largest_n3r_over_the_permittivity_along_the_field_pm_per_V": 3.5, "of_the_largest_r": {"light_polarised": "at θ = 36° from z and φ = 180° from x", "field": "at θ = 28° from z and φ = 180° from x", "electrons_part_pm_per_V": 0.96, "ions_part_pm_per_V": 6.25, "clamped_permittivity_along_the_field": 53.9, "vibrations_that_give_most": [{"frequency_cm-1": 245, "part_pm_per_V": 3.81, "kinetic_energy": "48% on Ti, 37% on O and 16% on N"}]}, "of_the_largest_n3r_over_the_permittivity": {"light_polarised": "at θ = 33° from z and φ = 180° from x", "field": "at θ = 67° from z and φ = 180° from x", "refractive_index": 2.799, "r_pm_per_V": 5.66, "electrons_part_pm_per_V": 0.89, "ions_part_pm_per_V": 4.76, "clamped_permittivity_along_the_field": 35.5, "vibrations_that_give_most": [{"frequency_cm-1": 245, "part_pm_per_V": 2.03, "kinetic_energy": "48% on Ti, 37% on O and 16% on N"}, {"frequency_cm-1": 397, "part_pm_per_V": 0.87, "kinetic_energy": "59% on Ti, 25% on O and 15% on N"}]}, "r_pm_per_V": {"r23": 6.47, "r53": -4.1, "r33": 3.18, "r42": 2.66, "r31": -2.35, "r62": 2.23, "r51": 1.96, "r13": 1.04, "r21": 0.91, "r11": -0.09}, "electrons_parts_pm_per_V": {"r23": 0.71, "r53": -0.99, "r33": -0.3, "r42": 0.8, "r31": -0.93, "r62": 0.75}, "ions_parts_pm_per_V": {"r23": 5.76, "r53": -3.11, "r33": 3.48, "r42": 1.86, "r31": -1.42, "r62": 1.48}, "refractive_indices_for_light_polarised": {"at θ = 57° from z and φ = 0° from x": 2.651, "at θ = 33° from z and φ = 180° from x": 2.799, "along b": 2.861}}, "ground_state": {"method": "r²SCAN", "program": "dft", "energy_above_hull_meV_per_atom": 36, "magnetic_order": "none"}, "notes_on_the_results": {"notes": ["The electrons' response keeps r²SCAN's own gap, which is about 2.1 eV on its k-mesh, though a mesh can miss the band edges. The cell is clamped, as above its acoustic resonances, so the part that a piezoelectric strain adds is left out.", "The product n³r is largest for about the same light and field as r.", "The remaining notes are on the crystal's structure and ground state.", "Another structure of this formula, one from the Materials Project in space group Cm too but with its atoms arranged differently, lies 26 meV per atom below the crystal."]}, "run_times": {"this_property": ["r²SCAN DFPT Raman tensors and χ⁽²⁾ with their ground state (16 atoms, 108 k-points, 324-point k-mesh for the density and further k-points of its own for the field's response): 3.4 min on 16 vCPUs (Intel Xeon).", "r²SCAN DFPT Γ-point phonons, permittivity and Born charges with their ground state (16 atoms, 80 k-points, further k-points of its own for the field's response): 61 s on 16 vCPUs (AMD EPYC).", "Together these used 71 vCPU-minutes."]}}